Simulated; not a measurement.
{"formula": "GaSF", "space_group": "Pmn2_1", "property": "spin–orbit splittings at the band edges", "method": {"name": "r²SCAN with spin–orbit coupling", "program": "dft", "known_error": "In our tests on 11 semiconductors with no atom heavier than tellurium, r²SCAN's split-off energies were typically 5% under the measured ones (in Carrier and Wei, arXiv:cond-mat/0403409), while its gaps are usually too narrow, and its spin splittings have had only one test against measurement (Sakano et al., arXiv:1205.3005)."}, "notes": ["The bands, and so the gap, were made self-consistent with spin–orbit coupling, with no atom moved.", "Coordinates of k are in the reciprocal axes of the conventional cell.", "The remaining notes are on the crystal's structure and ground state.", "The gap in r²SCAN+rVV10 is typically 20 to 30% too narrow, by our tests."], "values": {"r²SCAN_gap_without_the_coupling_eV": 4.0, "r²SCAN_gap_with_the_coupling_eV": 4.0, "valence_top_at": "near k = (0.03, 0, 0.25)", "conduction_bottom_at": "Γ", "valence_spin_splitting_meV": 1, "conduction_spin_splitting_meV": 0, "conduction_spin_splitting_coefficient_α_eV_Å": "under 0.05"}, "structure": {"cell": {"a": 3.61, "b": 6.338, "c": 4.964}, "sites": [["Ga", "2a", 0, 0.1404, 0], ["S", "2a", 0, 0.8205, 0.2217], ["F", "2a", 0, 0.3391, 0.2473]], "relaxed_in": "r²SCAN+rVV10", "starting_structure": "a calculated one from the Alexandria database"}, "ground_state": {"method": "r²SCAN+rVV10", "program": "dft", "energy_above_hull_meV_per_atom": 141, "magnetic_order": "none"}, "notes_on_the_results": {"notes": ["Without the coupling, neither edge is a threefold level that lies clear of the other bands, so no split-off energy is given.", "Spins at the valence edge: the band's two branches lie 1.1 meV apart. The edge is a valley away from the k-points at which time reversal makes them meet, so it has no linear coefficient.", "Spins at the conduction edge: the band's two branches lie within 1 meV of each other. Near Γ they have no splitting that is linear in k, or one with a coefficient under 0.05 eV Å. The fit gives about 0.025, which is too small to be resolved here."]}, "run_times": {"this_property": ["r²SCAN single point, 2 runs (6 atoms): 6 s (80 k-points) and 12 s (300 k-points) on 4 vCPUs (Intel Xeon).", "r²SCAN single point with band energies, 2 runs (6 atoms, 80 k-points): 6 s (bands at 21 k-points) and 9 s (bands at 120 k-points) on 4 vCPUs (Intel Xeon).", "r²SCAN+SOC single point with band energies (6 atoms, 80 k-points, with a search for the band edges over many further k-points): 29 s on 16 vCPUs (Intel Xeon).", "Together these used 9.9 vCPU-minutes."]}}